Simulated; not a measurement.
{"formula": "ZrRh5Si", "space_group": "P4/mmm", "property": "relaxed structure and formation energy", "method": {"name": "r²SCAN", "program": "dft", "known_error": "On alloys and other crystals with few anions or none in our tests, it missed measured formation enthalpies by 0.05 eV per atom and volumes by 1.5% on average. Its competing phases and elements may have used any of our builds. Put on one zero, their energies agreed within 0.13 meV per atom in nine of ten, but about one magnetic run in fifty ended in another state."}, "notes": ["A learned potential took the relaxation's first steps, and DFT finished it. No distortion of lower symmetry was looked for, except any that an order of spins or orbitals brings, so the crystal may be unstable against one.", "The hull is built from a list of measured and predicted phases of these elements, in the same method. Most of those were relaxed by a learned potential and then loosely by DFT, which in a few left the potential's cell as it was.", "In our tests the cohesive energies of 22 transition metals missed by 0.4 eV per atom on average, and a compound carries its elements' errors in proportion.", "The states at the Fermi level are averaged over about 0.1 eV.", "A label such as Rh1 counts that element's sites, in the structure's order.", "The formation energy is relative to ω-Zr (lower in r²SCAN than its usual form), fcc Rh and diamond Si.", "Our list of phases has no other structure of this formula, so none was compared."], "structure": {"cell": {"a": 3.971, "c": 6.619}, "sites": [["Zr", "1a", 0, 0, 0], ["Rh", "1c", 0.5, 0.5, 0], ["Rh", "4i", 0, 0.5, 0.2936], ["Si", "1d", 0.5, 0.5, 0.5]], "relaxed_in": "r²SCAN", "before_relaxation": {"source": "a calculated one from the Alexandria database", "space_group": "P4/mmm", "cell": {"a": 4.013, "c": 6.662}, "sites": [["Zr", "1a", 0, 0, 0], ["Rh", "1c", 0.5, 0.5, 0], ["Rh", "4i", 0, 0.5, 0.2937], ["Si", "1d", 0.5, 0.5, 0.5]]}}, "values": {"formation_energy_eV_per_atom": -0.682, "energy_above_hull_meV_per_atom": 62, "cohesive_energy_eV_per_atom": 6.05, "band_gap_eV": 0.0, "states_at_fermi_level_per_eV_per_atom": 0.64, "unenhanced_sommerfeld_coefficient_mJ_per_K2_per_mol_of_atoms": 1.51, "density_g_per_cm3": 10.08, "volume_Å3_per_atom": 14.91, "magnetic_order": "none", "dimensions_of_bonding": 3, "is_polar": false, "nearest_neighbours_Å": {"Rh–Si": 2.41, "Rh–Rh": 2.73, "Zr–Rh": 2.78}, "neighbours": {"Zr": "12 Rh (8 at 2.78 and 4 at 2.81 Å) [cuboctahedron]", "Rh1": "8 Rh at 2.78 Å and 4 Zr at 2.81 Å [cuboctahedron]", "Rh2": "2 Si at 2.41 Å (111° apart), 7 Rh (1 at 2.73, 2 at 2.78 and 4 at 2.81 Å) and 2 Zr at 2.78 Å", "Si": "8 Rh at 2.41 Å [cube]"}, "shortest_distances_of_other_pairs_Å": {"Zr–Zr": 3.97, "Si–Si": 3.97}, "lowest_mixture_of_other_formulas": [{"formula": "ZrRh3", "space_group": "Pm-3m", "share_of_atoms": 0.571, "formation_energy_eV_per_atom": -0.74, "structure_is_from": "the Materials Project"}, {"formula": "Rh2Si", "space_group": "Pnma", "share_of_atoms": 0.429, "formation_energy_eV_per_atom": -0.748, "structure_is_from": "the Materials Project"}], "energy_above_that_mixture_meV_per_atom": 62}, "notes_on_the_results": {"notes": ["No lower state came from starting with parallel or opposed spins."]}, "run_times": {"relaxation_and_ground_state": ["The learned potential PET-MAD, first guess at the structure, which DFT may not use (7 atoms): 15 s on 4 vCPUs (AMD EPYC).", "r²SCAN single point, 12 runs: from 6 s (7 atoms, 294 k-points, light settings) to 23 s (14 atoms, 196 k-points, spin-polarised, light settings) on 4 vCPUs, summing to 2.4 min.", "r²SCAN relaxation (7 atoms, 384 k-points, 6 steps): 16 s on 4 vCPUs (AMD EPYC).", "r²SCAN relaxation (7 atoms, 810 k-points, 4 steps): 7 s on 16 vCPUs (AMD EPYC).", "r²SCAN single point with band energies (7 atoms, 392 k-points, bands at 205 k-points): 15 s on 4 vCPUs (Intel Xeon).", "Together these used 14 vCPU-minutes."]}}